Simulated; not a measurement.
{"formula": "HfRu5Ga4", "space_group": "P4/mmm", "property": "plasma frequency and Fermi velocity", "method": {"name": "r²SCAN", "program": "The DFT code and BoltzTraP2 26.3.1", "known_error": "In our tests on 28 metals, its plasma frequencies missed the measured ones by 13% in the median and were mostly too high, most of all in the magnets Fe and FeSn, at 1.7 and 2.6 times the measured."}, "notes": ["BoltzTraP2 interpolated the bands from 891 irreducible k-points. The sums over the Fermi surface are at 300 K, without spin–orbit coupling. The plasma frequency is Drude's, unscreened. All electrons are taken to have one mean free path λ, which isn't calculated. Correlations that make electrons heavier are left out.", "These are the figures of the magnetic order that is given, and can change much with that order.", "The remaining notes are on the crystal's structure and ground state.", "The magnetic orders were compared without spin–orbit coupling, which is strong on Ru, and can change which is lowest."], "caution": "The crystal's structure or ground state is in some doubt; see the notes after the results.", "values": {"plasma_frequency_eV": 5.44, "rms_fermi_velocity_1e5_m_per_s": 4.99, "resistivity_times_mean_free_path_1e-16_ohm_m2": 9.72, "lowest_plasma_frequency_eV": 3.82, "highest_plasma_frequency_eV": 6.09, "resistivity_times_mean_free_path_along_best_axis_1e-16_ohm_m2": 7.92, "resistivity_times_mean_free_path_along_worst_axis_1e-16_ohm_m2": 17.8, "spin_polarisation_of_current_percent": 1}, "structure": {"cell": {"a": 3.08, "c": 14.961}, "sites": [["Hf", "1a", 0, 0, 0], ["Ru", "1d", 0.5, 0.5, 0.5], ["Ru", "2h", 0.5, 0.5, 0.1095], ["Ru", "2h", 0.5, 0.5, 0.3043], ["Ga", "2g", 0, 0, 0.2066], ["Ga", "2g", 0, 0, 0.4017]], "relaxed_in": "r²SCAN", "starting_structure": "a calculated one from the Alexandria database"}, "ground_state": {"method": "r²SCAN", "program": "dft", "energy_above_hull_meV_per_atom": 55, "magnetic_order": "ferromagnetic", "kind_of_order_is_decided_in_this_method": false}, "notes_on_the_results": {"notes": ["The plasma frequency is 6.09 eV in the ab plane and 3.82 along c, with a root mean square of 5.44.", "The resistivity times λ is 7.92 × 10⁻¹⁶ Ω m² in the ab plane and 17.8 along c, with a harmonic mean of 9.72.", "The mean plasma frequency is 3.86 eV for the majority spin and 3.84 eV for the minority spin, which add in squares. In these sums the two spins have 0.25 and 0.39 states per eV and atom, with root-mean-square velocities of 5.64 and 4.52 × 10⁵ m/s. With one relaxation time, the current's spin polarisation is 1%, in favour of the majority spin.", "The remaining notes are on the crystal's structure and ground state.", "The magnetic order is undecided, since the lowest states are too close to rank with confidence. DFT often gives a metal weak moments that the real one lacks, so this one's may not be real."]}, "run_times": {"this_property": ["r²SCAN single point with band energies, 8 runs (10 atoms, 676 k-points, spin-polarised): from 17 s (bands at 144 k-points) to 34 s (bands at 320 k-points) on 16 vCPUs, summing to 3.6 min.", "BoltzTraP2, band interpolation and Boltzmann transport, 4 runs (10 atoms, 20 bands): from 13 s (63 irreducible k-points) to 20 s (891 irreducible k-points) on 4 vCPUs (AMD EPYC), summing to 64 s.", "Together these used 62 vCPU-minutes."]}}